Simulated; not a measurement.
{"formula": "Cs2SnI6", "space_group": "Fm-3m", "property": "the optical frequencies, with the atoms that move in each", "method": {"name": "lattice dynamics at Γ, starting from the crystal as relaxed in RPBE", "program": "our DFT code", "run_in": "RPBE", "as_run": ["Our DFT code calculated the vibrations at Γ by perturbation theory in RPBE, for the relaxed crystal."], "in_general": "The harmonic frequencies at the zone centre of the primitive cell are calculated in the ground state's own method and magnetic order, for a metal or an insulator. They leave out the longitudinal shift, anharmonicity and the rest of the zone, so they can't show that a crystal is stable. Against 15 or more crystals' measurements, r²SCAN's and HSE06's highest frequency was typically 2 or 3% off, more if soft. Our DFT code gives the force constants, or VASP the forces on displaced atoms, from which our own scripts take them. The scripts impose the crystal's symmetry and the acoustic sum rule, and find the modes."}, "notes": ["Our DFT code calculated the vibrations at Γ by perturbation theory in RPBE, for the relaxed crystal."], "caution": "Some of these results are doubtful; see the notes after them.", "values": {"lowest_optical_vibration_at_Γ_in_cm⁻¹": -9, "highest_vibration_at_Γ_without_the_longitudinal_shift_in_cm⁻¹": 143}, "structure": {"cell": {"a": 12.72}, "sites": [["Cs", "8c", 0.25, 0.25, 0.25], ["Sn", "4a", 0, 0, 0], ["I", "24e", 0.2312, 0, 0]], "relaxed_in": "RPBE", "starting_structure": "a measured one from the Crystallography Open Database"}, "notes_on_the_results": {"notes": ["Optical vibrations at Γ in cm⁻¹, each with the element that has the largest share of its kinetic energy: 9i (×3, 100% I), 17 (×3, 77% Cs), 19 (×3, 100% Cs), 41 (×3, 100% I), 63 (×3, 100% I), 74 (×3, 87% I), 84 (×2, 100% I), 108 (100% I), 143 (×3, 73% Sn). In a polar crystal these are the transverse frequencies.", "The lowest frequency is too near zero to tell whether the crystal would distort, since for such a vibration a real one under 20 cm⁻¹ can't be told from an imaginary one.", "With an imaginary vibration, no element's frequency in step with its copies is given, nor the root mean square of all."], "on_the_method": {"caveats": ["The lowest frequency is too near zero to tell whether the crystal would distort, since for such a vibration a real one under 20 cm⁻¹ can't be told from an imaginary one."]}}, "run_times": {"this_calculation": ["Our DFT code, RPBE DFPT Γ-point phonons with their ground state, 2 runs (9 atoms): 25 s (5×5×5 k-mesh) and 62 s (7×7×7 k-mesh) on 16 vCPUs (AMD EPYC)."]}}